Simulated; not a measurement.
{"formula": "SrAg2", "space_group": "P6/mmm", "property": "plasma frequency and Fermi velocity", "method": {"name": "r²SCAN", "program": "The DFT code and BoltzTraP2 26.3.1", "known_error": "In our tests on 28 metals, its plasma frequencies missed the measured ones by 13% in the median and were mostly too high, most of all in the magnets Fe and FeSn, at 1.7 and 2.6 times the measured."}, "notes": ["BoltzTraP2 interpolated the bands from 480 irreducible k-points. The sums over the Fermi surface are at 300 K, without spin–orbit coupling. The plasma frequency is Drude's, unscreened. All electrons are taken to have one mean free path λ, which isn't calculated. Correlations that make electrons heavier are left out."], "structure": {"cell": {"a": 4.76, "c": 4.073}, "sites": [["Sr", "1a", 0, 0, 0], ["Ag", "2d", "1/3", "2/3", 0.5]], "relaxed_in": "r²SCAN", "starting_structure": "a calculated one from the Alexandria database"}, "values": {"plasma_frequency_eV": 5.18, "rms_fermi_velocity_1e5_m_per_s": 8.92, "resistivity_times_mean_free_path_1e-16_ohm_m2": 16.7, "lowest_plasma_frequency_eV": 4.22, "highest_plasma_frequency_eV": 5.61, "resistivity_times_mean_free_path_along_best_axis_1e-16_ohm_m2": 14.6, "resistivity_times_mean_free_path_along_worst_axis_1e-16_ohm_m2": 23.7}, "ground_state": {"method": "r²SCAN", "program": "dft", "energy_above_hull_meV_per_atom": 15, "magnetic_order": "none"}, "notes_on_the_results": {"notes": ["The plasma frequency is 5.61 eV in the ab plane and 4.22 along c, with a root mean square of 5.18. On their own k-mesh, these sums have 0.34 states per eV and atom at the Fermi level.", "The resistivity times λ is 14.6 × 10⁻¹⁶ Ω m² in the ab plane and 23.7 along c, with a harmonic mean of 16.7.", "The remaining notes are on the crystal's structure and ground state.", "The crystal lies 15 meV per atom above another structure of this formula, a measured one (COD 1509720) in space group Imma."]}, "run_times": {"this_property": ["r²SCAN single point with band energies, 5 runs (3 atoms, 640 k-points): from 7 s (bands at 98 k-points) to 15 s (bands at 480 k-points) on 4 vCPUs (AMD EPYC), summing to 57 s.", "BoltzTraP2, band interpolation and Boltzmann transport, 3 runs (3 atoms, 2 bands): from 6 s (216 irreducible k-points) to 7 s (480 irreducible k-points) on 4 vCPUs (Intel Xeon), summing to 20 s.", "Together these used 5.1 vCPU-minutes."]}}